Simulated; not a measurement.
{"formula": "Na3Y2US6", "space_group": "C2/m", "property": "effective masses", "method": {"name": "r²SCAN without spin–orbit coupling or phonons, as the bare bands' conductivity masses, averaged over each edge's carriers at 300 K", "program": "The DFT code and BoltzTraP2 26.3.1", "known_error": "We have no test on magnets or on bands as narrow as its holes', whose masses depend strongly on the functional, and whose real carriers often hop as small polarons."}, "notes": ["A carrier's mass is the harmonic mean over directions.", "The distance to the next band is the least at one k-point, among the states within 0.1 eV of the edge.", "The masses are averaged over magnetic domains.", "The moments are held in their order, which a real crystal may have lost at 300 K. Another order, even of nearly the same energy, can halve or double a heavy mass.", "Values are capped at 50 mₑ. A heavier mass is only rough, and the interpolation's noise can make it far too light.", "In reality an actinide's 5f bands are much changed by spin–orbit coupling and by correlation, which are left out, so the figures for any edge that is made of them are only a rough guide.", "The remaining notes are on the crystal's structure and ground state.", "A partly filled 5f shell has several states in r²SCAN, and a calculation can end in one that is up to 0.1 eV per atom above the lowest, with another gap and another ranking of the magnetic orders.", "The ground state's moments on uranium are the spins alone, without the orbital moments that spin–orbit coupling brings. The real moments on uranium, and their order, may be quite different, or they may vanish.", "r²SCAN puts the filled 5f levels of uranium too high and the empty ones too low, so the real gap may be much wider than r²SCAN's.", "With spin–orbit coupling a gap in r²SCAN is usually too narrow, so it needn't be nearer the real one than the gap without.", "r²SCAN can choose the wrong magnetic order, or give one to a crystal that really has none."], "caution": "Some of these results are doubtful; see the notes after them.", "values": {"electron_mass_mₑ": 0.55, "electron_masses_by_direction_mₑ": {"along b": 0.49, "along a": 0.5, "normal to the ab plane": 0.73}, "electron_density_of_states_mass_mₑ": 1.4, "effective_density_of_conduction_states_at_300_K_per_cm3": 4e+19, "distance_to_the_next_conduction_band_of_its_spin_eV": 0.3, "hole_mass_mₑ": 17, "hole_masses_by_direction_mₑ": {"along b": 11, "along a": 13, "normal to the ab plane": "over 50"}, "hole_density_of_states_mass_mₑ": 15, "effective_density_of_valence_states_at_300_K_per_cm3": 1.5e+21, "distance_to_the_next_valence_band_of_its_spin_eV": 0.0}, "structure": {"cell": {"a": 6.962, "b": 12.059, "c": 7.028, "beta": 109.28}, "sites": [["Na", "2a", 0, 0, 0], ["Na", "4g", 0, 0.3329, 0], ["Y", "4h", 0, 0.1667, 0.5], ["U", "2d", 0, 0.5, 0.5], ["S", "4i", 0.2368, 0, 0.7312], ["S", "8j", 0.2469, 0.3299, 0.7302]], "relaxed_in": "r²SCAN", "starting_structure": "a calculated one from the Alexandria database"}, "ground_state": {"method": "r²SCAN", "program": "dft", "energy_above_hull_meV_per_atom": 8, "magnetic_order": "antiferromagnetic"}, "notes_on_the_results": {"notes": ["Holes: 11.1 mₑ along b, 13.2 along a and 110 normal to the ab plane, with a harmonic mean of 17.2. Their density-of-states mass, with all bands and valleys, is 15.4 mₑ. At the edge's own wavevector, the next band of its spin lies 0.05 eV lower. Among the states within 0.1 eV of the edge, that vertical distance falls to zero.", "The gap of these bands, 0.39 eV, is well under HSE06's, 1.19, so their edges may be other states than the real ones, or have other shapes.", "The magnetic cell is twice as large as the crystal's primitive cell. That folds the bands, so the next band can be the same one, brought from another wavevector."]}, "run_times": {"this_property": ["r²SCAN single point with band energies, 5 runs (24 atoms, 90 k-points, spin-polarised): from 2.4 min (bands at 55 k-points) to 5.1 min (bands at 320 k-points) on 16 vCPUs (Intel Xeon), summing to 16 min.", "BoltzTraP2, band interpolation and Boltzmann transport (24 atoms, 14 bands, 572 irreducible k-points): 8 s on 4 vCPUs (AMD EPYC).", "Together these used 4.3 vCPU-hours."]}}